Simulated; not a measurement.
{"formula": "NiAl", "space_group": "Pm-3m", "property": "electron–phonon coupling and superconductivity", "method": {"name": "Harmonic phonons and their coupling to the electrons by linear response in r²SCAN, without spin–orbit coupling, and then the isotropic Eliashberg equations, with an assumed μ* of 0.13, the conventional value (arXiv:cond-mat/9604124), which we take at the phonons' root mean square energy", "program": "dft", "known_error": "In our tests on 39 superconductors it gave 0.3 to 5.5 times the measured transition temperature, and typically 1.3 times, on 20 its λ was typically 1.5 times the value inferred from experiment, and a few metals that hardly superconduct, or don't, got transitions of up to 12 K."}, "notes": ["The mesh of phonons stands for a supercell 12 Å wide. The electrons' smearing of 0.4 eV, with which the phonons were calculated, can hide a weak charge-density wave. For the sums over the Fermi surface, the phonons and their coupling were interpolated onto a much denser mesh.", "With an eighth of the points on the mesh for the Fermi surface, λ comes out within 1%. The full mesh's density of states is within 3% of the converged one. The phonons' own mesh wasn't refined. At q = (0.5, 0, 0) and q = (0.5, 0.5, 0) in the reciprocal axes of the cell that is given, where a distortion would double the primitive cell, the phonons are merely interpolated, so an instability there could be missed.", "A transition temperature of zero means that none was found down to 0.1 K."], "caution": "The crystal's structure or ground state is in some doubt; see the notes after the results.", "structure": {"cell": {"a": 2.863}, "sites": [["Ni", "1a", 0, 0, 0], ["Al", "1b", 0.5, 0.5, 0.5]], "relaxed_in": "r²SCAN", "starting_structure": "a calculated one from the Materials Project"}, "values": {"electron_phonon_coupling_lambda": 0.27, "lambda_by_the_element_that_moves": {"Ni": 0.2, "Al": 0.07}, "three_lowest_branches_share_of_lambda_percent": 82, "most_strongly_coupled_share_of_the_zone_that_gives_half_of_lambda_percent": 33, "superconducting_temperature_K": 0.0, "superconducting_temperature_at_other_mu_star_K": {"0.10": 0, "0.16": 0}, "superconducting_temperature_anisotropic_K": 0.0, "sommerfeld_coefficient_with_phonon_enhancement_mJ_per_K2_per_mol_of_formula_units": 2.4, "states_of_both_spins_at_fermi_level_per_eV_per_atom": 0.39, "plasma_energy_eV": 7.3, "root_mean_square_fermi_speed_1e6_m_per_s": 0.78, "coupling_weighted_logarithmic_mean_phonon_energy_meV": 20, "coupling_weighted_root_mean_square_phonon_energy_meV": 24, "lambda_times_mean_square_phonon_energy_meV2": 160, "phonon_energy_below_which_half_of_lambda_lies_meV": 19, "highest_phonon_energy_meV": 47}, "measured": ["The measured resistivity is 9.8 μΩ cm, near room temperature (quoted by Smith, thesis, 1995).", "A measured resistivity includes scattering by defects, and in a magnet by spins."], "ground_state": {"method": "r²SCAN", "program": "dft", "energy_above_hull_meV_per_atom": 0, "magnetic_order": "none"}, "notes_on_the_results": {"notes": ["The remaining notes are on the crystal's structure and ground state.", "The crystal's relaxation began in space group P4/mmm with 2 atoms in the primitive cell, and ended within 0.03 Å of the higher symmetry of space group Pm-3m.", "Learned potentials relaxed some other structures of this formula and put them higher, and DFT didn't calculate them, so one may still be lower."]}, "run_times": {"this_property": ["r²SCAN single point (2 atoms, 500 k-points): 3 s on 4 vCPUs (Intel Xeon Platinum 8488C).", "r²SCAN relaxation, 2 runs (2 atoms): 5 s (9,826 k-points, 2 steps) and 7 s (4,000 k-points, 4 steps) on 4 vCPUs (Intel Xeon).", "r²SCAN DFPT electron–phonon coupling with its ground state, Boltzmann resistivity and Eliashberg equations (2 atoms, 1,458 k-points, 54-point q-mesh, 27,648-point fine k- and q-mesh): 2.1 min on 16 vCPUs (AMD EPYC).", "Together these used 35 vCPU-minutes."]}}